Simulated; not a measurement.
{"formula": "Ag6RhF12", "space_group": "R-3", "property": "magnetocrystalline anisotropy and orbital moments", "method": {"name": "r²SCAN with spin–orbit coupling, by second variation with a local stand-in for r²SCAN's exchange–correlation kernel in the spins' response", "program": "dft", "known_error": "On 20 ferromagnetic metals in our tests, given their measured structures and orders, it had the measured easy direction for 15 and the anisotropy constant within a factor of two for 10, but another order can reverse its sign."}, "notes": ["These values belong to the calculated collinear order, which may well not be the real one, and another order would have others.", "The finest k-mesh has 1,280 points, with 154 empty bands and a smearing of 0.1 eV.", "An element's sites are numbered as they come in the structure.", "The remaining notes are on the crystal's structure and ground state.", "Without a U, r²SCAN can turn an insulating oxide or halide with moments into a metal.", "r²SCAN can give a metal moments that are too large, or that the real one lacks, and can choose the wrong order."], "caution": "The crystal's structure or ground state is in some doubt; see the notes after the results.", "structure": {"cell": {"a": 9.972, "c": 9.629}, "sites": [["Ag", "18f", 0.0417, 0.253, 0.6531], ["Rh", "3a", 0, 0, 0], ["F", "18f", 0.0196, 0.2263, 0.3952], ["F", "18f", 0.048, 0.1842, 0.8917]], "relaxed_in": "r²SCAN", "starting_structure": "a calculated one from the Alexandria database"}, "values": {"anisotropy_constant_MJ_per_m3": null}, "ground_state": {"method": "r²SCAN", "program": "dft", "energy_above_hull_meV_per_atom": 0, "magnetic_order": "ferromagnetic", "kind_of_order_is_decided_in_this_method": false}, "notes_on_the_results": {"notes": ["None of the figures below is given as a value, since it is an oxide or a halide that comes out as a metal, which is often false and then spoils the anisotropy.", "Spin–orbit coupling is added to the collinear state by second variation. In r²SCAN the spin moments within atomic spheres are Ag 0.27, Rh 0.27, F1 0.11, F2 0.05 μB. The net spin moment gives μ₀M = 0.13 T. The magnetic atoms are taken to be those of Ag and Rh.", "The spins come out lying in the plane at right angles to c. Along c they cost 0.71 meV per magnetic atom more, so K = −2.87 MJ/m³, to within about 0.51 from the k-points and their smearing.", "Orbital moments within atomic spheres, in second variation, with the spins along c and then along a, and positive where parallel to the atom's spin: Ag 0.092 and 0.060; Rh 0.016 and 0.051; F1 −0.010 and −0.006 μB.", "The remaining notes are on the crystal's structure and ground state.", "The magnetic order is undecided, since the lowest states are too close to rank with confidence.", "The Rh ions lie on a symmetry axis and, by a rough count from the net moment, may have their d level partly filled, and no run started from a Jahn–Teller distortion that alternates from ion to ion. So r²SCAN could have missed a gap that needs such a distortion, or an order of the orbitals or charges."]}, "run_times": {"this_property": ["r²SCAN single point with force-theorem magnetic anisotropy, 2 runs (19 atoms, 160 k-points, spin-polarised): 57 s and 3.5 min (1,280-point k-mesh for the non-self-consistent bands) on 16 vCPUs (AMD EPYC).", "pymatgen, Ewald sums of magnetic dipoles: 2 s on 4 vCPUs (AMD EPYC).", "Together these used 71 vCPU-minutes."]}}